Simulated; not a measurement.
{"formula": "ZnNi2O4", "space_group": "I4_1/a", "property": "refractive index and optical absorption", "method": {"name": "r²SCAN+U by independent particles, moved to HSE06's gap, without excitons, local fields, phonons or spin–orbit coupling", "program": "dft", "known_error": "We have no test on magnets, and in our tests on 54 other crystals with direct gaps over 1.2 eV, it missed the refractive index measured below the gap by 3% on average."}, "notes": ["HSE06 can hold up moments and open a false gap in a compound that is really a metal, as many with one d electron or a mixed valence are.", "The onsets share the error of HSE06's gap. In our tests on 44 magnetic insulators of 3d metals, HSE06 missed the measured gap, mostly an edge of absorption, by 0.7 eV on average, and was usually too wide.", "Coordinates of k are in the reciprocal axes of the conventional cell.", "The remaining notes are on the crystal's structure and ground state.", "In our tests on oxides, the gap in r²SCAN with a U missed measured ones by 0.5 eV on average, and was about as often too wide as too narrow.", "r²SCAN+U can choose the wrong magnetic order, or give one to a crystal that really has none."], "caution": "Some of these results are doubtful; see the notes after them.", "structure": {"origin_choice": 2, "cell": {"a": 5.861, "c": 8.013}, "sites": [["Zn", "4a", 0, 0.25, 0.125], ["Ni", "8d", 0, 0, 0.5], ["O", "16f", 0.0225, 0.0224, 0.7356]], "relaxed_in": "r²SCAN+U (U = 2.4 eV on Ni)", "starting_structure": "a calculated one from the Materials Project"}, "values": {"refractive_index_at_long_wavelengths": 2.69, "electronic_permittivity": 7.23, "refractive_index_at_589_nm": 3.59, "refractive_index_at_589_nm_by_polarisation": {"across c": 3.72, "along c": 3.32}, "birefringence_at_long_wavelengths": 0.061, "birefringence_at_589_nm": 0.398, "abbe_number": null, "onset_of_direct_absorption_at_1_per_μm_eV": 2.14, "onset_above_band_gap_eV": 0.42, "onset_of_direct_absorption_at_10_per_μm_eV": 2.2, "direct_absorption_at_589_nm_per_μm": 0, "efficiency_of_an_ideal_solar_cell_0.5_μm_thick_by_direct_absorption_percent": 15.2}, "ground_state": {"method": "r²SCAN+U", "program": "dft", "energy_above_hull_meV_per_atom": 0, "magnetic_order": "ferromagnetic"}, "notes_on_the_results": {"notes": ["Every transition is moved up by 1.54 eV, which makes the least direct gap 2.14 eV, as in HSE06. The band gap in HSE06 is 1.72 eV, and without phonons nothing is absorbed between the two.", "The transition across r²SCAN+U's least direct gap, at a point near k = (0.27, 0.7, 0.03), is weak: its Kane energy 2|p|²/m is 0.31 eV, as a mean over polarisations (0.47 across c and 0.00 along c). No transition at that point up to 3.0 eV higher has a mean Kane energy of 1 eV. But absorption is strong just above that gap, so the transition across the least direct gap doesn't describe the edge.", "The polarisations' onsets lie close together: their spread, from where one reaches 1 per μm to where all do, is 0.07 eV.", "Up to 9 eV, the mean ε₂, smoothed, has peaks of 9.6 at 2.7 eV, 5.7 at 3.5 eV, 6.7 at 4.1 eV and 7.0 at 5.7 eV.", "The mean index rises by 0.4674 from 656 to 486 nm, for an Abbe number of 5.6, which doesn't count, since the crystal absorbs at or near those wavelengths.", "Sunlight (AM1.5G) offers 22.0 mA/cm² above the band gap of 1.72 eV, of which a film 500 nm thick on a mirror, with no reflection at its front, absorbs 11.7. With only the radiative loss of a perfect absorber with that gap, a film's efficiency would be 15.2%. That counts only direct absorption. With so indirect a gap a real film also absorbs with a phonon's help, as silicon does, and could be far more efficient. That is as uncertain as the absorption near the edge.", "The shift exceeds the gap that it corrects, so the strength of the absorption near the edge is uncertain. Where that absorption is strong, the index is uncertain too, even at long wavelengths. In a magnet one shift for all transitions is crude, and those within an ion's own shell, which colour many such crystals, are missing."]}, "run_times": {"this_property": ["HSE06 single point with band energies (14 atoms, 4×4×4 k-mesh, bands at 3 k-points, spin-polarised): 2.1 min on 16 vCPUs (AMD EPYC).", "r²SCAN+U single point with independent-particle optics, 2 runs (14 atoms, 7×7×7 k-mesh, spin-polarised): 31 s (1 k-point for the optics, 38 empty bands) and 4.6 min (55 empty bands) on 16 vCPUs.", "Together these used 1.9 vCPU-hours."]}}